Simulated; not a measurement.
{"formula": "Ba7BrClF12", "space_group": "P-6", "property": "Bader charges", "method": {"name": "r²SCAN, with Bader's analysis of the density", "program": "our DFT code", "known_error": "In our tests on over 100 crystals, our DFT code's and VASP's mean charges of an element differed by 0.01 e in the median, and by about 0.3 e at most, in perchlorates, where our DFT code's match a calculation with all the electrons."}, "notes": ["A Bader charge is not an oxidation state: in a salt it's usually smaller, and in an alloy it also counts how the atoms share the space.", "Our own script averages the atoms' charges, and gives any maximum of the density on a bond between two like atoms of a non-metal or metalloid to those atoms.", "The remaining notes are on the crystal's structure and ground state.", "The gap of a halide in r²SCAN is typically 25 to 35% too narrow, by our tests."], "values": {"mean_charges_e": {"Ba": 1.69, "Br": -0.78, "Cl": -0.82, "F": -0.85}, "mean_basin_volumes_Å3": {"Ba": 23.6, "Br": 35.1, "Cl": 31.5, "F": 15.2}}, "structure": {"cell": {"a": 10.663, "c": 4.204}, "sites": [["Ba", "1a", 0, 0, 0], ["Ba", "3j", 0.4103, 0.1071, 0], ["Ba", "3k", 0.1078, 0.7128, 0.5], ["Br", "1c", "1/3", "2/3", 0], ["Cl", "1f", "2/3", "1/3", 0.5], ["F", "3j", 0.1213, 0.2759, 0], ["F", "3j", 0.4297, 0.3646, 0], ["F", "3k", 0.048, 0.4366, 0.5], ["F", "3k", 0.2138, 0.1144, 0.5]], "relaxed_in": "r²SCAN", "starting_structure": "a calculated one from the Materials Project"}, "ground_state": {"method": "r²SCAN", "program": "our DFT code", "energy_above_hull_meV_per_atom": 3, "magnetic_order": "none"}, "run_times": {"this_property": ["Our DFT code, r²SCAN single point with Bader charges (21 atoms, 144 k-points): 48 s on 4 vCPUs (Intel Xeon)."]}}